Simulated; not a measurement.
{"formula": "LiZnFeF6", "space_group": "P321", "property": "electric field gradients and quadrupole couplings", "method": {"name": "r²SCAN+U (U = 2.5 eV on Fe)", "program": "dft", "known_error": "In our tests on 74 crystals, none a known magnet or with a U, 83 quadrupole couplings lay typically 10% from the measured ones, but small ones can be far off, and in four salts with nearly degenerate d orbitals Fe's Mössbauer splittings were mostly 1.6 to 3 times too large."}, "notes": ["The gradients are for atoms at rest. Vzz is the tensor's principal value of largest size. A coupling is the size of eQVzz/h, for the isotope's tabulated quadrupole moment Q (Stone, IAEA, INDC(NDS)-0833, 2021). A site's number counts its element's sites in the structure's order.", "The gradients are those of the magnetic state, whose order, uneven filling of the orbitals or slight distortion can give a site a gradient or an asymmetry that the structure's symmetry forbids. Where it makes a site's atoms differ, the largest is given. An NQR line leaves out the hyperfine field of that order, which would split it.", "The remaining notes are on the crystal's structure and ground state.", "In our tests on five chlorides and bromides, the gap in r²SCAN with a U was up to 1.5 eV too narrow. We have tested no fluoride, whose gap may be several eV too narrow.", "r²SCAN+U can choose the wrong magnetic order, or give one to a crystal that really has none."], "values": {"sites": {"Li1": {"Vzz_1e21_V_per_m2": -0.021, "asymmetry": 0.0, "isotope": "7Li", "quadrupole_coupling_size_MHz": 0.02, "highest_NQR_line_MHz": 0.01}, "Li2": {"Vzz_1e21_V_per_m2": -0.036, "asymmetry": 0.0, "isotope": "7Li", "quadrupole_coupling_size_MHz": 0.035, "highest_NQR_line_MHz": 0.017}, "Zn": {"Vzz_1e21_V_per_m2": 0.87, "asymmetry": 0.08, "Vzz_axis": "at 59° to its shortest bond (to F)", "isotope": "67Zn", "quadrupole_coupling_size_MHz": 2.58, "highest_NQR_line_MHz": 0.772}, "Fe": {"Vzz_1e21_V_per_m2": -1.19, "asymmetry": 0.48}, "F1": {"Vzz_1e21_V_per_m2": 8.94, "asymmetry": 0.63}, "F2": {"Vzz_1e21_V_per_m2": 8.55, "asymmetry": 0.59}, "F3": {"Vzz_1e21_V_per_m2": 8.7, "asymmetry": 0.61}}}, "structure": {"cell": {"a": 8.56, "c": 4.53}, "sites": [["Li", "1a", 0, 0, 0], ["Li", "2d", "1/3", "2/3", 0.4958], ["Zn", "3e", 0.6473, 0, 0], ["Fe", "3f", 0.3146, 0, 0.5], ["F", "6g", 0.1076, 0.5377, 0.2636], ["F", "6g", 0.1095, 0.8858, 0.2392], ["F", "6g", 0.2188, 0.7798, 0.7306]], "relaxed_in": "r²SCAN+U (U = 2.5 eV on Fe)", "starting_structure": "a guess, made by putting other elements into another crystal's structure, and relaxing or resizing it with learned potentials"}, "ground_state": {"method": "r²SCAN+U", "program": "dft", "energy_above_hull_meV_per_atom": 0, "magnetic_order": "antiferromagnetic"}, "notes_on_the_results": {"notes": ["Among the atoms of Zn, Vzz lies along 3 different directions."]}, "run_times": {"this_property": ["r²SCAN+U single point with electric field gradients (54 atoms, 100 k-points, spin-polarised): 2.8 min on 16 vCPUs (Intel Xeon)."]}}